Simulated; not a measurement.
{"material": "amorphous Si₆₄N₂₆C₁₀ at 2.445 g/cm³", "nominal_atomic_percent": {"C": 10.0, "N": 26.0, "Si": 64.0}, "how_its_cells_were_made": "Learned potentials (NEPs) cooled 6 melts of about 100 atoms (starting temperature 3300 to 4200 K) at 7.3 to 33 K/ps, at the stated density. Of several coolings of each, the amorphous one of lowest energy was annealed by the learned potential PET-MAD. The amorphous ones were 2 from NEP89 and 4 from the NEP fitted to PBEsol. VASP, in r²SCAN+rVV10 without spin, then relaxed each glass's atoms at 0 K. Springs hindered gas molecules from forming while it was hot. The density is an input. So fast a quench leaves far more dangling bonds than a real film has, and the composition may really crystallise or unmix.", "cell": "Number 2 of 6. One cell's values scatter about the glass's.", "atoms_in_the_cell": {"C": 10, "N": 26, "Si": 64}, "structure": {"method": "A learned potential's quench, last relaxed in r²SCAN+rVV10 by our DFT code.", "cubic_cell_side_angstrom": 11.572, "positions_angstrom": {"C": [[10.82, 10.46, 8.05], [7.33, 5.49, 1.62], [7.88, 1.02, 4.23], [11.32, 8.92, 0.87], [4.93, 0.62, 4.36], [0.87, 11.37, 10.97], [0.53, 1.77, 6.99], [3.83, 10.78, 6.77], [6.31, 0.27, 1.73], [5.81, 3.14, 2.82]], "N": [[2.74, 3.43, 2.68], [9.34, 1.3, 6.68], [10.93, 1.12, 4.0], [9.4, 10.82, 2.33], [8.59, 8.21, 1.65], [5.88, 7.88, 1.25], [5.01, 5.94, 11.02], [4.19, 5.66, 1.9], [5.93, 9.43, 8.2], [6.77, 9.89, 3.37], [6.72, 0.35, 6.96], [8.48, 10.16, 5.81], [10.85, 1.32, 1.25], [11.5, 4.47, 2.61], [2.06, 0.45, 4.67], [2.03, 5.87, 3.63], [3.57, 10.16, 2.84], [10.32, 6.14, 0.62], [10.22, 1.07, 9.4], [1.31, 6.25, 0.87], [9.47, 10.44, 11.11], [0.87, 10.95, 2.41], [8.84, 2.87, 2.37], [6.38, 3.01, 5.76], [1.08, 3.27, 4.89], [3.97, 1.56, 0.94]], "Si": [[10.91, 0.17, 2.58], [2.0, 4.14, 9.23], [6.9, 9.48, 5.19], [4.68, 5.82, 4.94], [5.65, 2.01, 1.36], [11.04, 7.34, 4.65], [8.92, 6.45, 1.64], [3.94, 2.3, 7.1], [7.41, 3.18, 9.06], [7.48, 4.06, 2.73], [3.62, 0.55, 5.56], [7.04, 8.26, 2.49], [10.65, 0.78, 7.7], [6.15, 1.92, 4.29], [9.42, 2.1, 3.95], [2.9, 10.05, 8.16], [4.17, 4.54, 10.29], [10.72, 11.06, 10.0], [7.78, 11.33, 2.85], [9.98, 7.31, 6.71], [5.61, 10.52, 6.83], [0.66, 1.5, 0.21], [7.55, 9.15, 8.8], [2.56, 2.18, 1.55], [2.02, 10.58, 3.68], [9.56, 3.0, 6.06], [4.33, 4.33, 3.03], [5.99, 10.98, 0.09], [7.81, 4.14, 5.18], [2.33, 0.13, 9.74], [9.64, 9.53, 1.09], [6.64, 7.24, 4.68], [0.0, 7.31, 0.37], [0.16, 3.56, 10.67], [10.27, 5.46, 3.54], [7.89, 10.62, 10.39], [2.64, 6.56, 2.05], [5.68, 2.77, 10.64], [9.54, 2.34, 0.92], [6.26, 1.95, 7.35], [2.44, 6.57, 5.24], [5.16, 4.23, 6.54], [8.14, 0.29, 5.95], [3.11, 9.0, 1.52], [5.18, 6.42, 9.35], [0.78, 1.53, 5.04], [1.99, 1.96, 8.26], [4.97, 8.91, 0.12], [4.66, 8.72, 9.19], [6.69, 5.23, 8.05], [0.74, 9.24, 7.56], [1.1, 10.09, 0.86], [5.1, 11.03, 3.05], [4.3, 0.86, 10.85], [0.01, 7.15, 8.51], [9.59, 2.57, 10.07], [1.28, 5.52, 7.35], [1.34, 8.74, 5.21], [0.2, 3.6, 6.4], [5.67, 6.16, 1.05], [9.29, 9.46, 7.25], [1.39, 4.24, 3.51], [0.04, 4.99, 0.98], [7.96, 6.16, 6.29]]}}, "density": {"method": "It's an input.", "g_per_cm3": 2.45}, "pressure": {"method": "The static pressure at that density, in r²SCAN+rVV10 by our DFT code.", "known_error": "It was within 1.5 GPa of VASP's in 19 films. It depends on the quench, and isn't a prediction of a deposited film's stress.", "gpa": -4.4}, "thermal_conductivity": {"method": "Calculated by the harmonic theory of Allen and Feldman, in r²SCAN+rVV10 without spin, by our plane-wave PAW DFT code. That relaxed the cell's atoms again at its volume, to 0.003 eV/Å, and found its force constants by perturbation theory, at 500 eV and the k-point (¼, ¼, ¼). They were interpolated to 4×4×4 wavevectors, with the long-ranged forces of the Born charges. A mode's diffusivity sums its couplings to the others by the heat flux, and we gave that sum's delta function a Gaussian's standard deviation of 1.4 meV, which is four spacings of the lower half of the modes. The modes have Bose–Einstein statistics, and the structure is frozen at every temperature. Anharmonicity, the long free paths of sound waves, any electrons' heat and a film's interfaces are left out.", "known_error": "It failed its check, and can read far too low. For 17 films of silicon nitride, silicon and carbon at room temperature, it gave a median 0.7 of the measured value, and 0.4 to 1.0 for eight in ten. It told them apart no better than one constant does. Hydrogenated silicon came out at a third of the measured value, and a bulk diamond-like carbon at under a tenth. Three carbon films read 0.8 to 1.5 at room temperature, and 0.4 to 0.9 at 100 K.", "cautions": ["Some of these results are doubtful; see the notes after them."], "at_300_k_w_per_m_k": 0.874, "along_x_y_and_z_at_300_k_w_per_m_k": [1.05, 0.813, 0.761], "by_temperature_w_per_m_k": {"100 K": 0.414, "150 K": 0.608, "200 K": 0.735, "250 K": 0.818, "300 K": 0.874, "400 K": 0.941, "500 K": 0.978, "600 K": 0.999}, "notes_on_the_results": {"cautions": ["In this cell, halving or doubling the Gaussian changes the value at 100 K by 15%."]}}, "dielectric_response": {"method": "Perturbation theory in r²SCAN+rVV10 by our DFT code, on a shifted 2×2×2 mesh, with the ions' part from the harmonic modes at Γ. One soft mode can dominate that part in a cell.", "known_error": "These weren't checked against measurements, and defect levels in a quenched cell's gap can inflate them. In 16 cells the electronic constant was a median 7% above that of a method in VASP, and the static one 11%.", "electronic_dielectric_constant": 10.1, "static_dielectric_constant": 16.1, "mean_born_charges_e": {"C": -2.96, "N": -3.13, "Si": 1.73}}, "run_times": ["r²SCAN+rVV10 relaxation, perturbation theory with a field and Allen–Feldman sums in our DFT code (100 atoms): 778 s on 16 vCPUs (AMD EPYC)."]}